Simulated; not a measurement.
{"step": "NH2* + O* → NH* + OH*", "face": "PtSi(011)", "about": "Part of a network of reactions for the thermal atomic layer deposition of PtSi on itself. The slab was cut from the crystal at rev-vdW-DF2's lattice (a = 5.657, b = 3.626, c = 5.967 Å), and is 8.2 Å thick, with its lowest 50% of atoms held and Si outermost. In rev-vdW-DF2 it had the lowest surface energy of 37 endings of 9 low-index faces that aren't polar, each in its smallest cell, at chemical potentials midway between those of the film's equilibria with its two neighbouring solids. In rev-vdW-DF2's tests of this slab with Cl, CO and an adatom, a finer k-mesh than the energies' moved an energy of adsorption by up to 0.02 eV (1.4%), and more held layers by 0.11 eV (9.7%), where the percentages are of those energies' mean size.", "method": "Plane-wave PAW DFT in our DFT code. rev-vdW-DF2 made the structures and vibrations, from starts that learned potentials proposed, and r²SCAN+rVV10, optB88-vdW and RPBE are single points on those structures. optB88-vdW is close kin to rev-vdW-DF2, so their agreement shows little, and RPBE has no dispersion, so it binds large fragments too weakly. A star marks what is adsorbed. Each fragment is alone in its cell on a clean face, where a film that grows is crowded and rough. Energies are electronic, with no zero-point energy unless they say so. The slab is Pt48Si48, with its lowest 48 atoms held, in a cell of 1.58 nm² by 22.5 Å, with a dipole correction. Its k-mesh is 2×2 shifted for structures and 2×2 shifted for energies, which are extrapolated from a Gaussian smearing of 0.2 eV. Each energy had a search for lower electronic states. rev-vdW-DF2's also tested for a magnet, and the other methods have spin only where it found one. Wavenumbers are with the slab held still, so by the reduced mass the stretch of a bond to one of its atoms is too low, by up to about half where that atom is much the lighter. Reactants and products are each at their lowest found, and apart, from runs that aren't among those timed here. Atoms count as bonded within 1.22 times the sum of their covalent radii plus 0.1 Å, and hollows of different stacking aren't told apart.", "search": "The learned potential PET-MAD began 18 scans and 40 guesses with the bonds half made, and refined the lowest, which it also tried at 24 other places. Another learned potential climbed from 32 copies of the lowest tops. DFT tried 3 of the lowest paths, and a lower one may exist. Moves between sites and conformers are taken to be faster than the step. One calculator jumped between all these structures, which is the likely cause of any warning on its trajectory's energy.", "known_errors": ["Against 15 barriers of small molecules on Ru, Rh, Ir and NiAl, derived from measurements (three are those of functionals that match molecular beams, one of them RPBE), the mean absolute error was 0.41 eV (46% of the mean size) in rev-vdW-DF2, 0.50 (55%) in r²SCAN+rVV10, 0.35 (39%) in optB88-vdW and 0.16 (18%) in RPBE. On average rev-vdW-DF2 put the 7 from the gas 0.56 eV (77%) too low, the 5 splittings on the surface 0.29 eV (31%) too low and the 3 recombinations 0.28 eV (22%) too high. In rev-vdW-DF2, 29 differences between them of over 0.2 eV (0.87 on average) were 58% off, and 86% had the right sign. So rev-vdW-DF2 missed our pass mark (0.2 eV and 25%, with differences under 50% off and 85% right in sign). RPBE met it. Trends between faces are barely tested. No measured case had a halogen, a precursor or a large ligand, or was on Mo or a silicide.", "A random 162 steps were searched again on PET-MAD alone, about three times as hard and from another seed. In rev-vdW-DF2 its top was over 0.1 eV lower (about 14% of a typical barrier) in 24, and that much higher in 11. Only 10 of the lower ones were converged saddles that lead to the products, and those were at most 0.5 eV lower.", "As a test of the program alone, VASP made r²SCAN+rVV10 single points on the same structures for 1099 steps of smaller fragments without spin. Its barriers differed from our DFT code's by a mean 0.004 eV (0.6% of their mean size), and by at most 0.03."], "outcome": "The top is a saddle that was converged on DFT's forces, with a negative curvature along its mode. DFT relaxations from its two sides gave the structures before and after it. Those could stop at 0.05 eV/Å, so either may be a shelf and no true minimum.", "top_above_the_reactants_eV": {"rev-vdW-DF2": 0.44, "r²SCAN+rVV10": 0.51, "optB88-vdW": 0.53, "RPBE": 0.46, "range": "0.09 eV, 19% of their mean size (0.09 eV without RPBE)"}, "reaction_energy_eV": {"rev-vdW-DF2": 0.33, "r²SCAN+rVV10": 0.34, "optB88-vdW": 0.35, "RPBE": 0.33, "range": "0.02 eV, 6% of their mean size (0.02 eV without RPBE)", "signs": "agree"}, "rates": {"about": "By transition-state theory, at kT/h over the highest in free energy of the top and the two sides, with no tunnelling, diffusion or count of equivalent paths. Where two fragments meet, a constant is per site, and is to be multiplied by both coverages. The adsorbate's atoms vibrate harmonically on a rigid slab, with imaginary modes and those under 50 cm⁻¹ raised to that, which understates the entropy of what is loosely bound.", "°C": [200, 300, 400], "forward": {"rev-vdW-DF2_zero_point_change_to_the_top_eV": -0.13, "rev-vdW-DF2_prefactor_over_the_top_at_300_°C_per_s": "2.9e+12", "log10_rate_constant_per_s": {"rev-vdW-DF2": [9.1, 9.7, 10.1], "r²SCAN+rVV10": [8.4, 9.1, 9.6], "optB88-vdW": [8.2, 8.9, 9.5], "RPBE": [9.0, 9.6, 10.0], "range": [0.9, 0.8, 0.6], "range_without_RPBE": [0.9, 0.8, 0.6]}}, "backward": {"rev-vdW-DF2_zero_point_change_to_the_top_eV": -0.11, "rev-vdW-DF2_prefactor_over_the_top_at_300_°C_per_s": "2.8e+12", "log10_rate_constant_per_s": {"rev-vdW-DF2": [12.4, 12.4, 12.4], "r²SCAN+rVV10": [11.9, 12.0, 12.0], "optB88-vdW": [11.7, 11.8, 11.9], "RPBE": [12.3, 12.3, 12.3], "range": [0.7, 0.6, 0.5], "range_without_RPBE": [0.7, 0.6, 0.5]}}}, "in_rev-vdW-DF2": {"apart": {"NH2*": "N to 1 Si", "O*": "O to 2 Si", "NH*": "N to 2 Si", "OH*": "O to 1 Si"}, "along_the_path": {"before": {"eV_against_the_top_on_the_structures_mesh": -0.51, "parting_N1–H3_Å": 1.03, "forming_H3–O4_Å": 2.24, "bonded": "N to 1 Si; O to 1 Si"}, "top": {"eV_against_the_top_on_the_structures_mesh": 0.0, "parting_N1–H3_Å": 1.42, "forming_H3–O4_Å": 1.16, "bonded": "N to 1 Si; O to 1 Si"}, "after": {"eV_against_the_top_on_the_structures_mesh": -0.05, "parting_N1–H3_Å": 1.83, "forming_H3–O4_Å": 1.02, "bonded": "N to 1 Si; O to 1 Si"}}, "at_the_top": {"bonds_to_the_slab_Å": {"N1–Si(s)": [1.66], "O4–Si(s)": [1.6]}, "own_bonds_Å": {"N1–H2": 1.02, "H3–O4": 1.16}, "bader_charge_e": -2.03, "bader_charges_e": {"N1": -1.58, "H2": 0.38, "H3": 0.57, "O4": -1.41}, "work_function_eV": {"clean": 5.07, "with_it": 5.27}, "largest_move_of_a_slab_atom_Å": 0.13, "wavenumbers_cm-1": "856i 109 151 215 362 615 780 781 825 1095 1456 3469", "structure_Å": "N1 0.00 0.00 1.56; H2 -0.16 0.64 2.34; H3 -0.27 -1.39 1.68; O4 -0.52 -2.51 1.54; Si(s) 0.45 0.44 0.03; Si(s) -0.76 -2.78 -0.02"}}, "notes_on_the_results": {"doubts": ["O* moves an atom of the slab by 1.6 Å, so it doesn't simply lie on the face as that was cut.", "NH* moves an atom of the slab by 1.4 Å, so it doesn't simply lie on the face as that was cut."]}, "run_times": ["a search for a fragment's poses with the learned potential PET-MAD (99 atoms): 159 s on 16 vCPUs (AMD EPYC).", "a search for a step's saddles with the learned potential PET-MAD (100 atoms): 1,531 s on 16 vCPUs (AMD EPYC).", "rev-vdW-DF2 search for a saddle and its ends in our DFT code, with the learned potential PET-MAD choosing the steps, 2 runs (100 atoms): 545 to 1,335 s each on 16 vCPUs (AMD EPYC, Intel Xeon).", "rev-vdW-DF2 relaxation of a slab in our DFT code (96 atoms): 43 s on 16 vCPUs (AMD EPYC).", "rev-vdW-DF2 single point on a slab in our DFT code, with a search for lower electronic states, 3 runs (96 to 100 atoms): 43 to 395 s each on 16 vCPUs (AMD EPYC).", "r²SCAN+rVV10 single point on a slab in our DFT code, with a search for lower electronic states, 2 runs (96 to 100 atoms): 204 to 386 s each on 16 vCPUs (AMD EPYC, Intel Xeon).", "optB88-vdW single point on a slab in our DFT code, with a search for lower electronic states, 2 runs (96 to 100 atoms): 45 to 54 s each on 16 vCPUs (AMD EPYC).", "RPBE single point on a slab in our DFT code, with a search for lower electronic states, 2 runs (96 to 100 atoms): 28 to 36 s each on 16 vCPUs (AMD EPYC).", "searches for saddles and their ends with a learned potential, and not DFT (100 atoms): 8 s on one shared H100.", "rev-vdW-DF2 force constants of an adsorbate by finite differences in our DFT code (100 atoms): 574 s on 16 vCPUs (AMD EPYC)."]}